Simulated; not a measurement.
{"formula": "Zr2ZnGa9", "space_group": "P4/mmm", "property": "plasma frequency and Fermi velocity", "method": {"name": "r²SCAN", "program": "The DFT code and BoltzTraP2 26.3.1", "known_error": "In our tests on 28 metals, its plasma frequencies missed the measured ones by 13% in the median and were mostly too high, most of all in the magnets Fe and FeSn, at 1.7 and 2.6 times the measured."}, "notes": ["BoltzTraP2 interpolated the bands from 11781 irreducible k-points. The sums over the Fermi surface are at 300 K, without spin–orbit coupling. The plasma frequency is Drude's, unscreened. All electrons are taken to have one mean free path λ, which isn't calculated. Correlations that make electrons heavier are left out."], "values": {"plasma_frequency_eV": 5.89, "rms_fermi_velocity_1e5_m_per_s": 6.83, "resistivity_times_mean_free_path_1e-16_ohm_m2": 10.9, "lowest_plasma_frequency_eV": 5.32, "highest_plasma_frequency_eV": 6.15, "resistivity_times_mean_free_path_along_best_axis_1e-16_ohm_m2": 10.0, "resistivity_times_mean_free_path_along_worst_axis_1e-16_ohm_m2": 13.2}, "structure": {"cell": {"a": 4.039, "c": 12.569}, "sites": [["Zr", "2g", 0, 0, 0.3398], ["Zn", "1a", 0, 0, 0], ["Ga", "1c", 0.5, 0.5, 0], ["Ga", "2e", 0, 0.5, 0.5], ["Ga", "2h", 0.5, 0.5, 0.3328], ["Ga", "4i", 0, 0.5, 0.162]], "relaxed_in": "r²SCAN", "starting_structure": "a calculated one from the Alexandria database"}, "ground_state": {"method": "r²SCAN", "program": "dft", "energy_above_hull_meV_per_atom": 114, "magnetic_order": "none"}, "notes_on_the_results": {"notes": ["The plasma frequency is 6.15 eV in the ab plane and 5.32 along c, with a root mean square of 5.89. On their own k-mesh, these sums have 0.49 states per eV and atom at the Fermi level.", "The resistivity times λ is 10.0 × 10⁻¹⁶ Ω m² in the ab plane and 13.2 along c, with a harmonic mean of 10.9."]}, "run_times": {"this_property": ["r²SCAN single point with band energies (12 atoms, 200 k-points, bands at 50 k-points): 19 s on 4 vCPUs (AMD EPYC).", "r²SCAN single point with band energies, 19 runs (12 atoms, 200 k-points): from 9 s (bands at 112 k-points) to 76 s (bands at 1,964 k-points) on 16 vCPUs (AMD EPYC), summing to 11 min.", "BoltzTraP2, band interpolation and Boltzmann transport, 5 runs (12 atoms, 7 bands): from 7 s (50 irreducible k-points) to 29 s (1,598 irreducible k-points) on 4 vCPUs (AMD EPYC), summing to 68 s.", "BoltzTraP2, band interpolation and Boltzmann transport, 2 runs (12 atoms, 7 bands): 2.1 min (4,332 irreducible k-points) and 20 min (11,781 irreducible k-points) on 32 vCPUs (AMD EPYC).", "Together these used 15 vCPU-hours."]}}